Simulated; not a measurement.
{"formula": "Ba2InTiTe5", "space_group": "Cmc2_1", "property": "altermagnetism and spin splitting", "method": {"name": "r²SCAN+rVV10", "program": "dft", "known_error": "Its classing of a given order agreed with a second analysis for all 137 antiferromagnets in our tests, so it is as sure as the calculated order and structure."}, "notes": ["These values belong to the calculated collinear order, which may well not be the real one, and another order would have others.", "The values leave out spin–orbit coupling.", "The remaining notes are on the crystal's structure and ground state.", "Without a U, the gap in r²SCAN+rVV10 of a compound with moments on an open d shell can be several times too narrow.", "r²SCAN+rVV10 can choose the wrong magnetic order, or give one to a crystal that really has none."], "caution": "Some of these results are doubtful; see the notes after them.", "values": {"is_altermagnet": false, "largest_spin_moment_within_a_sphere_μB": 0.96, "best_other_order_less_best_altermagnet_meV_per_magnetic_atom": -0.3}, "structure": {"cell": {"a": 4.477, "b": 19.863, "c": 13.981}, "sites": [["Ba", "4a", 0, 0.1221, 0], ["Ba", "4a", 0, 0.1357, 0.3817], ["In", "4a", 0, 0.443, 0.253], ["Ti", "4a", 0, 0.2125, 0.6702], ["Te", "4a", 0, 0.0557, 0.6341], ["Te", "4a", 0, 0.2921, 0.0429], ["Te", "4a", 0, 0.3059, 0.3126], ["Te", "4a", 0, 0.3494, 0.6875], ["Te", "4a", 0, 0.4949, 0.9262]], "relaxed_in": "r²SCAN+rVV10", "starting_structure": "a calculated one from the Alexandria database"}, "ground_state": {"method": "r²SCAN+rVV10", "program": "dft", "energy_above_hull_meV_per_atom": 38, "magnetic_order": "antiferromagnetic", "kind_of_order_is_decided_in_this_method": false}, "notes_on_the_results": {"notes": ["In the calculated order, spins are parallel out to 4.48 Å, and opposed in all of the Ti–Ti pairs at 7.49 Å and in none at 8.95 Å. The real crystal's pattern can be another.", "It isn't an altermagnet, since a translation takes one spin's atoms to the other's, which makes the two spins' bands the same at every k-point. Of the orders that were searched, the best altermagnet lies within 1 meV per Ti of it, which is too close to rank. That compares the best order of each sort on the structure and k-points of the search's rougher runs, and so leaves out what each gains by relaxing. The two oppose about the same shares of the near pairs of spins, so a list of orders by those shares may show them as one.", "The remaining notes are on the crystal's structure and ground state.", "The magnetic order is undecided, since the lowest states are too close to rank with confidence."]}}